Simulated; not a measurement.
{"formula": "CaCu4Zn8", "space_group": "I4/mmm", "property": "Bader charges", "method": {"name": "r²SCAN, with Bader's analysis of the density", "program": "our DFT code", "known_error": "In our tests on over 100 crystals, our DFT code's and VASP's mean charges of an element differed by 0.01 e in the median, and by about 0.3 e at most, in perchlorates, where our DFT code's match a calculation with all the electrons."}, "notes": ["Sites are numbered by element in the order of the structure's list, and are given only where an element's atoms differ by 0.05 e or more.", "A Bader charge is not an oxidation state: in a salt it's usually smaller, and in an alloy it also counts how the atoms share the space.", "Our own script averages the atoms' charges, and gives any maximum of the density on a bond between two like atoms of a non-metal or metalloid to those atoms.", "Electrons between the atoms, as in an electride, count as an atom's unless the density has a maximum there."], "values": {"mean_charges_e": {"Ca": 1.38, "Cu": -0.31, "Zn": -0.02}, "charges_of_unlike_sites_e": {"Zn1": 0.02, "Zn2": -0.06}, "mean_basin_volumes_Å3": {"Ca": 13.0, "Cu": 13.8, "Zn": 14.8}}, "structure": {"cell": {"a": 8.703, "c": 4.931}, "sites": [["Ca", "2a", 0, 0, 0], ["Cu", "8f", 0.25, 0.25, 0.25], ["Zn", "8i", 0.3499, 0, 0], ["Zn", "8j", 0.2776, 0.5, 0]], "relaxed_in": "r²SCAN", "starting_structure": "a calculated one from the Open Quantum Materials Database"}, "ground_state": {"method": "r²SCAN", "program": "our DFT code", "energy_above_hull_meV_per_atom": 12, "magnetic_order": "none"}, "run_times": {"this_property": ["Our DFT code, r²SCAN single point with Bader charges (13 atoms, 500 k-points): 42 s on 4 vCPUs (AMD EPYC)."]}}